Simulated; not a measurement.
{"formula": "C16H19NO2S", "space_group": "P-1", "property": "band gap", "method": {"name": "HSE06, without phonons or spin–orbit coupling, but for the values that name the coupling", "program": "dft", "known_error": "In our tests on crystals of molecules or rare-gas atoms, HSE06's gap was 2 to 4.6 eV narrower than our G₀W₀'s and 3.8 narrower than one measured band gap, though 0.3 above one edge of absorption."}, "notes": ["Coordinates of k are in the reciprocal axes of the conventional cell."], "structure": {"cell": {"a": 7.992, "b": 8.304, "c": 10.505, "alpha": 86.66, "beta": 89.47, "gamma": 86.52}, "sites": [["C", "2i", 0.015, 0.2798, 0.0946], ["C", "2i", 0.0772, 0.0022, 0.1684], ["C", "2i", 0.0937, 0.0212, 0.8325], ["C", "2i", 0.1304, 0.1546, 0.1303], ["C", "2i", 0.1558, 0.7448, 0.9018], ["C", "2i", 0.1848, 0.673, 0.5775], ["C", "2i", 0.2009, 0.8662, 0.2086], ["C", "2i", 0.2131, 0.8968, 0.8656], ["C", "2i", 0.233, 0.1761, 0.5336], ["C", "2i", 0.2825, 0.3746, 0.3491], ["C", "2i", 0.3681, 0.6536, 0.6088], ["C", "2i", 0.3468, 0.2728, 0.4496], ["C", "2i", 0.3958, 0.9289, 0.8612], ["C", "2i", 0.3896, 0.4562, 0.2679], ["C", "2i", 0.4374, 0.5588, 0.7129], ["C", "2i", 0.4806, 0.7362, 0.5305], ["H", "2i", 0.0564, 0.3978, 0.0641], ["H", "2i", 0.1122, 0.7303, 0.6529], ["H", "2i", 0.1357, 0.1408, 0.808], ["H", "2i", 0.1392, 0.7531, 0.2254], ["H", "2i", 0.133, 0.5564, 0.5652], ["H", "2i", 0.1671, 0.7477, 0.4893], ["H", "2i", 0.1488, 0.387, 0.3317], ["H", "2i", 0.1544, 0.2544, 0.5928], ["H", "2i", 0.1489, 0.1108, 0.4763], ["H", "2i", 0.2629, 0.1754, 0.1264], ["H", "2i", 0.2994, 0.8486, 0.1372], ["H", "2i", 0.2641, 0.8923, 0.2964], ["H", "2i", 0.3033, 0.0887, 0.5972], ["H", "2i", 0.3394, 0.5302, 0.1873], ["H", "2i", 0.3782, 0.6397, 0.9807], ["H", "2i", 0.4109, 0.0587, 0.8528], ["H", "2i", 0.4304, 0.812, 0.4505], ["H", "2i", 0.4589, 0.8748, 0.7796], ["H", "2i", 0.4626, 0.8797, 0.9464], ["O", "2i", 0.1587, 0.4259, 0.7851], ["O", "2i", 0.4206, 0.35, 0.9067], ["N", "2i", 0.2704, 0.6112, 0.9378], ["S", "2i", 0.3144, 0.4704, 0.8359]], "relaxed_in": "r²SCAN+rVV10", "starting_structure": "a measured one from the Crystallography Open Database"}, "values": {"band_gap_eV": 4.34, "gap_type": "indirect, but nearly direct", "valence_top_at": "zone-boundary point k = (0.5, 0, 0.5)", "conduction_bottom_at": "zone-boundary point k = (0.5, 0, 0)", "least_direct_gap_eV": 4.35, "least_direct_gap_at": "zone-boundary point k = (0.5, 0, 0)", "band_gap_with_spin_orbit_eV": 4.34}, "ground_state": {"method": "r²SCAN+rVV10", "program": "dft", "energy_above_hull_meV_per_atom": 153, "band_gap_eV": 3.58, "magnetic_order": "none"}, "notes_on_the_results": {"notes": ["At their nearest, the two edges' k-points lie 0.30 Å⁻¹ apart.", "Spin–orbit coupling doesn't change the gap in r²SCAN on this structure, and so is taken not to change HSE06's.", "The remaining notes are on the crystal's structure and ground state.", "Its volume ends 8% smaller than in the measured structure from which it began. The calculation leaves out thermal and zero-point expansion."]}, "run_times": {"this_property": ["HSE06 single point with band energies (78 atoms, 8 k-points, bands at 5 k-points): 56 s on 32 vCPUs (Intel Xeon).", "r²SCAN single point, 2 runs (78 atoms): 6 s (18 k-points) and 33 s (60 k-points) on 16 vCPUs.", "r²SCAN single point with band energies, 2 runs (78 atoms, 18 k-points): 15 s (bands at 38 k-points) and 20 s (bands at 66 k-points) on 16 vCPUs (AMD EPYC).", "r²SCAN+SOC single point with band energies (78 atoms, 18 k-points, with a search for the band edges over many further k-points): 22 s on 16 vCPUs (AMD EPYC).", "Together these used 55 vCPU-minutes.", "Of these, the runs added for a study of the band edges with spin–orbit coupling (methods run: r²SCAN, r²SCAN+SOC) used 26 vCPU-minutes.", "A calculation may also rest on runs that weren't added for it."]}}